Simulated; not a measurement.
{"reaction": "[Ru(H₂O)₆]³⁺ + C₂H₃N₃ ⇌ [Ru(C₂H₃N₃)(H₂O)₅]³⁺ + H₂O", "what": "Binding of C₂H₃N₃, to give Ru(III) with 1 × 1,2,3-triazole, at a net charge of +3", "ligand": {"name": "1,2,3-triazole", "as_a_neutral_molecule": "C₂H₃N₃", "SMILES_without_its_movable_protons,_and_with_its_donors_numbered": "c1c[n-:1][n:2][n:3]1"}, "about": "An equilibrium in water at 25 °C and infinite dilution, of the sort that decides what wet etches, cleans and polishes dissolve and keep in solution. A complex here has one central atom, and is given in its lowest form found, with whatever number of bound waters that has. Ions and ligands are crossed to fill series, so many of these species would really precipitate, polymerise or react further, or form too slowly to be seen, and none of that is considered.", "series": ["Binding of C₂H₃N₃, to give M(III) with 1 × 1,2,3-triazole, at a net charge of +3", "Binding of L, with a charge of 0, to give Ru(III) with 1 × L, at a net charge of +3", "Binding of C₂H₃N₃, to give Ru(III) with n × 1,2,3-triazole, at a net charge of +3"], "method": {"solvent": "There are two models of the water, both inside a continuum. The fuller one gives each solute 12 explicit outer waters, beyond any that are bound to its centre. The other has no outer waters. The continuum has no hydrogen bonds, and hydrates small or highly charged ions too weakly, so without outer waters a reaction that neutralises charge is often too favourable by many powers of ten.", "structures": "The learned potential OrbMol-v2, with a cheap continuum and corrections from DFT, searched the number of bound waters, the donors, the protons' places, the shape and the conformation. The lowest forms were then relaxed in B3LYP-D4 by PySCF, in C-PCM water with SMD's radii, with def2-SVP on H to F, def2-TZVP on heavier atoms (less the main groups' f functions), and diffuse functions on N, chalcogens and halogens. They were ranked by their free energy in ωB97M-V, the main method, less 8 kJ/mol for each bound water, which is our estimate of its gain from outer waters. The lowest was given outer waters, as were any close second and any likely form with one or two more bound waters, which may last only among outer ones. The lowest of those was then taken, by that method and the potential's vibrations, or by DFT's own where those were in doubt. It's used in every method. The model with no outer waters uses the form from which that cluster was begun, which needn't be its own lowest. Except under its clusters, a species is described below as it is with no outer waters.", "outer_waters": "The learned potential searched about 250 arrangements of the outer waters on that form, and B3LYP-D4 relaxed the whole of the likeliest cluster in which the solute keeps its protons and ligands. Its vibrations are from one-sided differences of DFT's forces, less the potential's estimate of their anharmonic error. A solute X has the chemical potential of X(H₂O)₁₂, less that of (H₂O)₁₂ at a twelfth of the liquid's concentration. One minimum so stands for the liquid's many arrangements. Bound waters may come off as it relaxes, which leaves more than 12 outer ones, and those further ones are subtracted at water's own chemical potential. The solute's conformation isn't searched again among the waters, so it may keep an inner hydrogen bond that they would really open. A free ligand, or an ion with only water's ligands, usually has the mean of two or three independent searches. Any CCSD(T) value with outer waters is ωB97M-V's, plus what CCSD(T) changes in the reaction without them, in which each proton is for this counted as H₃O⁺ less H₂O. There is none if a species has another form among the waters.", "free_energies": "All methods share the terms for nuclear motion: a rigid rotor with B3LYP-D4's unscaled harmonic vibrations, from differences of its forces, with Grimme's free-rotor entropy for modes under about 100 cm⁻¹. Small imaginary wavenumbers, which waters' nearly free turns often give, count as real. The terms include the spin's multiplicity and the symmetry number, which for a complex and its clusters is that of its donors on the nearest ideal polyhedron, halved if it's chiral and its ligand isn't. A linear complex has the whole molecule's, if that is larger. Other forms, conformers and orbital degeneracy aren't counted. Solutes are at 1 mol/L, and water is the pure liquid.", "energies": "Final energies are single points by PySCF, in the def2-TZVPD basis with density fitting, in SMD's continuum of water at 25 °C, with SMD18's radii for Br and I and at least 2 Å for each metal. Elements past Kr have def2's scalar-relativistic core potentials, and there is no other relativity, no spin–orbit coupling and no counterpoise correction. The second continuum is C-PCM, with 1.2 times the van der Waals radii (1.32 Å for H, and at least 2.4 Å for metals) and no surface tensions. The values in a vacuum are on the same structures. There most ions with two or more negative charges don't bind their last electrons, which only the basis holds in. Open shells are unrestricted. Several fillings of the centre's open shell were tried where its levels lie close.", "water": "With outer waters, a water molecule's chemical potential is the step from (H₂O)₁₂ to (H₂O)₁₃, by the means of about 16 searches of each. Without them, it's that of one molecule in the continuum, at 55.34 mol/L.", "properties": "Charges, spins and Wiberg's bond orders are of ωB97M-V's orbitals in SMD, in intrinsic atomic orbitals that are built on the free atoms' Hartree–Fock orbitals. The frontier levels are that calculation's too, where the lowest empty one is often a diffuse state, and the dipole is about the centre of mass.", "tests": "Of 464 species that were searched again with twice the starts, 13 came out over 14 kJ/mol lower with outer waters, which is 2.5 powers of ten in a constant, and 13 as much higher. The largest fall was 25 kJ/mol. Of 925 searches of outer waters on ions that had several, 1 ended over 25 kJ/mol above their middle one, or the lower of two. Such a stray is left out, but wouldn't be noticed in a complex with a ligand, which nearly always has only one. In 189 reactions with no outer waters, ωB97M-V/def2-QZVPPD was 2.9 kJ/mol from the main method on average (4.2% of their free energies' mean size). In 189 reactions with no outer waters, ωB97M-V by Psi4 was 0.9 kJ/mol from the main method on average (1.3% of their free energies' mean size).", "runs": "The runs below include those on rival forms, whose warnings needn't apply to the forms that are used."}, "results": [{"model": "with 12 outer waters", "equation": "[Ru(H₂O)₆]³⁺ + C₂H₃N₃ ⇌ [Ru(C₂H₃N₃)(H₂O)₅]³⁺ + H₂O", "known_error": "Against 553 binding constants that were measured, or follow from measured constants, ωB97M-V's values with 12 outer waters were 2.5 powers of ten off on average (50% of their mean size), with a mean error of +1.8. The other methods' average misses were: PBE0-D3(BJ) 3.3, r²SCAN-D4 2.9, CCSD(T) 2.5 (on 131). Between like-charged cases that differ only in the ion or the ligand, the 2741 changes were off by 67% of their measured mean size, and 92% of the 1754 of a power of ten or more had the right sign. Within one oxidation state, the 2708 changes were off by 67% of their measured mean size, and 92% of the 1736 of a power of ten or more had the right sign. The check of ωB97M-V, whose marks were 2 powers of ten, 50% and 85%, was missed. For the 270 with a ligand that we class, like this one, as binding by one donor, the mean error was +0.3, with a standard deviation of 1.9. Too few have this case's charges or this ion or this ligand to give an error for those.", "scatter": "Independent searches of one solute's outer waters scatter by about 6 kJ/mol, which here is a standard deviation of about 1.3 in the value.", "log₁₀ K of binding": {"ωB97M-V": 7.8, "PBE0-D3(BJ)": 7.6, "r²SCAN-D4": 8.2}, "agreement": "The 3 methods agree in sign, and span 0.6, or 8% of ωB97M-V's value. They share the structures and the model of the water, whose errors aren't in that spread."}, {"model": "with no outer waters", "equation": "[Ru(H₂O)₆]³⁺ + C₂H₃N₃ ⇌ [Ru(C₂H₃N₃)(H₂O)₅]³⁺ + H₂O", "known_error": "Against 553 binding constants that were measured, or follow from measured constants, ωB97M-V's values with no outer waters were 9.3 powers of ten off on average (185% of their mean size), with a mean error of +9.3. The other methods' average misses were: PBE0-D3(BJ) 10.0, r²SCAN-D4 10.1, LC-ωPBE-D3(BJ) 10.4, CCSD(T) 9.1 (on 188). Between like-charged cases that differ only in the ion or the ligand, the 2741 changes were off by 121% of their measured mean size, and 93% of the 1754 of a power of ten or more had the right sign. Within one oxidation state, the 2708 changes were off by 120% of their measured mean size, and 93% of the 1736 of a power of ten or more had the right sign. The check of ωB97M-V, whose marks were 2 powers of ten, 50% and 85%, was missed. For the 270 with a ligand that we class, like this one, as binding by one donor, the mean error was +6.9, with a standard deviation of 5.1. Too few have this case's charges or this ion or this ligand to give an error for those.", "log₁₀ K of binding": {"ωB97M-V": 8.7, "PBE0-D3(BJ)": 10.0, "r²SCAN-D4": 9.8, "LC-ωPBE-D3(BJ)": 9.9}, "agreement": "The 4 methods agree in sign, and span 1.3, or 15% of ωB97M-V's value. They share the structures and the model of the water, whose errors aren't in that spread.", "in_another_continuum": {"ωB97M-V in C-PCM": 12.6}}], "free_energy's_parts_kJ_per_mol": {"ωB97M-V energy in a vacuum": -257.9, "ωB97M-V SMD solvation": 200.7, "B3LYP-D4 nuclear motion, with spin and symmetry": 7.4, "total with no outer waters": -49.8, "ωB97M-V change to the model with outer waters": 5.6, "total with 12 outer waters": -44.3}, "species": [{"species": "[Ru(H₂O)₆]³⁺", "spin": "doublet", "spins_tried": ["doublet"], "ωB97M-V_⟨S²⟩": 0.752, "coordination_number": 6, "shape": "octahedral", "bonds_to_the_centre": [{"donor": "H₂O", "B3LYP-D4_lengths_Å": [2.025, 2.026, 2.033, 2.034, 2.084, 2.084], "ωB97M-V_bond_orders": [0.41, 0.41, 0.41, 0.41, 0.35, 0.35]}], "ωB97M-V_charges_e": {"Ru": 1.47, "H₂O, on average": 0.26}, "ωB97M-V_spin_on_the_centre": 0.92, "most_positive_proton": {"on": "O", "ωB97M-V_charge_e": 0.459, "B3LYP-D4_bond_length_Å": 0.975}, "ωB97M-V_levels_eV": {"highest filled": -10.667, "lowest empty": -1.834}, "ωB97M-V_dipole_D": 0.03, "ωB97M-V_SMD_solvation_energy_kJ_per_mol": -1990.6, "B3LYP-D4_zero_point_energy_kJ_per_mol": 409.2, "symmetry_number": 24, "searched": {"relaxations by the learned potential": 396, "constitutions ranked by DFT": 6, "forms that DFT began to relax": 10}, "its_clusters_with_outer_waters": [{"hydrogen_bonds_given_to_the_outer_waters": 12, "hydrogen_bonds_taken_from_them": 2, "ωB97M-V_charge_on_them_e": 0.99, "B3LYP-D4_bonds_to_the_centre_Å": {"H₂O": [2.018, 2.02, 2.039, 2.05, 2.105, 2.11]}, "ωB97M-V_chemical_potential_less_that_with_no_outer_waters_kJ_per_mol": -108.7}, {"hydrogen_bonds_given_to_the_outer_waters": 12, "hydrogen_bonds_taken_from_them": 2, "ωB97M-V_charge_on_them_e": 0.98, "B3LYP-D4_bonds_to_the_centre_Å": {"H₂O": [2.026, 2.027, 2.041, 2.057, 2.096, 2.103]}, "ωB97M-V_chemical_potential_less_that_with_no_outer_waters_kJ_per_mol": -104.3}, {"hydrogen_bonds_given_to_the_outer_waters": 12, "hydrogen_bonds_taken_from_them": 2, "ωB97M-V_charge_on_them_e": 1.02, "B3LYP-D4_bonds_to_the_centre_Å": {"H₂O": [2.021, 2.027, 2.031, 2.058, 2.094, 2.121]}, "ωB97M-V_chemical_potential_less_that_with_no_outer_waters_kJ_per_mol": -104.6}]}, {"species": "C₂H₃N₃", "spin": "singlet", "the_ligands'_movable_protons_are_on": {"ring N (like atom 1)": 1}, "most_positive_proton": {"on": "N", "ωB97M-V_charge_e": 0.379, "B3LYP-D4_bond_length_Å": 1.021}, "ωB97M-V_most_negative_donor's_charge_e": -0.29, "ωB97M-V_levels_eV": {"highest filled": -9.807, "lowest empty": 1.393}, "ωB97M-V_dipole_D": 6.31, "ωB97M-V_SMD_solvation_energy_kJ_per_mol": -44.7, "B3LYP-D4_zero_point_energy_kJ_per_mol": 155.2, "symmetry_number": 1, "searched": {"relaxations by the learned potential": 132, "constitutions ranked by DFT": 2, "forms that DFT began to relax": 2}, "other_forms": [{"form": "C₂H₃N₃", "spin": "singlet", "the_ligands'_movable_protons_are_on": {"ring N (like atom 2)": 1}, "free_energy_above_it_with_no_outer_waters_kJ_per_mol": {"ωB97M-V": -2.3, "PBE0-D3(BJ)": -2.4, "r²SCAN-D4": -1.6, "LC-ωPBE-D3(BJ)": -3.5}}], "forms_compared_with_outer_waters": {"about": "Each is from its own search, and as DFT left it. Their free energies are by ωB97M-V and the learned potential's vibrations, and are unsure by about 10 kJ/mol. ", "forms": [{"form": "C₂H₃N₃", "spin": "singlet", "the_ligands'_movable_protons_are_on": {"ring N (like atom 1)": 1}, "free_energy_kJ_per_mol": 0}, {"form": "C₂H₃N₃", "spin": "singlet", "the_ligands'_movable_protons_are_on": {"ring N (like atom 2)": 1}, "free_energy_kJ_per_mol": 6}]}, "its_clusters_with_outer_waters": [{"hydrogen_bonds_given_to_the_outer_waters": 1, "hydrogen_bonds_taken_from_them": 2, "ωB97M-V_charge_on_them_e": -0.08, "ωB97M-V_chemical_potential_less_that_with_no_outer_waters_kJ_per_mol": 9.2}, {"hydrogen_bonds_given_to_the_outer_waters": 1, "hydrogen_bonds_taken_from_them": 2, "ωB97M-V_charge_on_them_e": -0.08, "ωB97M-V_chemical_potential_less_that_with_no_outer_waters_kJ_per_mol": 14.7}, {"hydrogen_bonds_given_to_the_outer_waters": 1, "hydrogen_bonds_taken_from_them": 3, "ωB97M-V_charge_on_them_e": -0.08, "ωB97M-V_chemical_potential_less_that_with_no_outer_waters_kJ_per_mol": 14.5}]}, {"species": "[Ru(C₂H₃N₃)(H₂O)₅]³⁺", "spin": "doublet", "spins_tried": ["doublet"], "ωB97M-V_⟨S²⟩": 0.753, "coordination_number": 6, "shape": "octahedral", "opposite_each_other": ["H₂O and H₂O", "H₂O and H₂O", "H₂O and ring N (like atom 1) of C₂H₃N₃"], "bonds_to_the_centre": [{"donor": "ring N (like atom 1) of C₂H₃N₃", "B3LYP-D4_lengths_Å": [2.019], "ωB97M-V_bond_orders": [0.51]}, {"donor": "H₂O", "B3LYP-D4_lengths_Å": [2.026, 2.026, 2.067, 2.085, 2.092], "ωB97M-V_bond_orders": [0.41, 0.41, 0.34, 0.35, 0.34]}], "ωB97M-V_charges_e": {"Ru": 1.4, "C₂H₃N₃": 0.38, "H₂O, on average": 0.24}, "ωB97M-V_spin_on_the_centre": 0.92, "the_ligands'_movable_protons_are_on": {"ring N (like atom 1)": 1}, "most_positive_proton": {"on": "O", "ωB97M-V_charge_e": 0.46, "B3LYP-D4_bond_length_Å": 0.975}, "ωB97M-V_levels_eV": {"highest filled": -10.687, "lowest empty": -2.02}, "ωB97M-V_dipole_D": 7.48, "ωB97M-V_SMD_solvation_energy_kJ_per_mol": -1803.8, "B3LYP-D4_zero_point_energy_kJ_per_mol": 500.4, "symmetry_number": 4, "searched": {"relaxations by the learned potential": 704, "constitutions ranked by DFT": 30, "forms that DFT began to relax": 25}, "B3LYP-D4_harmonic_wavenumbers_cm⁻¹": "20 34 74 76 119 159 160 171 174 188 195 205 213 225 239 262 286 294 385 405 420 441 453 479 500 513 630 644 657 720 751 754 786 810 823 826 847 922 973 1010 1091 1114 1212 1248 1342 1411 1473 1568 1580 1585 1591 1596 1602 3294 3310 3545 3640 3684 3689 3702 3703 3751 3767 3769 3772 3782", "B3LYP-D4_atoms_Å": "Ru 0.000 0.000 0.000; C 3.677 -1.763 0.921; C 2.574 -1.668 0.100; N 1.783 -0.698 0.639; N 2.324 -0.199 1.726; N 3.457 -0.840 1.888; H 4.566 -2.388 0.896; H 2.304 -2.207 -0.803; O 0.076 -1.189 -1.719; O -0.129 1.146 1.737; O -0.929 -1.508 0.984; O -1.813 0.749 -0.652; O 0.963 1.489 -0.981; H -1.581 -2.049 0.502; H -2.435 1.083 0.018; H -0.732 -1.713 -1.867; H 0.710 1.139 2.241; H 1.062 2.349 -0.533; H 4.056 -0.609 2.685; H 0.220 -0.687 -2.542; H -1.285 -1.320 1.872; H 0.724 1.655 -1.911; H -2.322 0.209 -1.283; H -0.352 2.083 1.586", "its_clusters_with_outer_waters": [{"hydrogen_bonds_given_to_the_outer_waters": 10, "hydrogen_bonds_taken_from_them": 0, "ωB97M-V_charge_on_them_e": 0.89, "B3LYP-D4_bonds_to_the_centre_Å": {"ring N (like atom 1) of C₂H₃N₃": [2.036], "H₂O": [2.026, 2.042, 2.042, 2.098, 2.101]}, "ωB97M-V_chemical_potential_less_that_with_no_outer_waters_kJ_per_mol": -96.5}], "the_first_cluster's_B3LYP-D4_atoms_Å": "Ru 0.000 0.000 0.000; C 3.476 -1.473 1.840; C 2.440 -1.636 0.943; N 1.694 -0.501 1.014; N 2.205 0.337 1.888; N 3.274 -0.249 2.380; H 4.310 -2.109 2.123; H 2.190 -2.456 0.278; O 0.216 -1.633 -1.303; O -0.233 1.609 1.325; O -1.105 -1.154 1.272; O -1.705 0.546 -0.982; O 1.129 1.116 -1.259; H -1.639 -1.844 0.793; H -2.360 1.075 -0.444; H -0.440 -2.330 -1.070; H 0.609 1.790 1.781; H 1.428 2.011 -0.904; H 3.852 0.247 3.108; H 0.001 -1.396 -2.251; H -1.698 -0.631 1.882; H 0.730 1.288 -2.165; H -2.205 -0.153 -1.498; H -0.513 2.451 0.872; O -4.378 2.425 -2.118; H -4.629 1.602 -2.591; H -4.258 2.164 -1.184; O 4.810 0.997 4.270; H 4.339 1.191 5.097; H 5.169 1.852 3.984; O -0.538 -0.979 -3.774; H -0.111 -1.382 -4.546; H -0.379 -0.005 -3.838; O -3.365 1.986 0.512; H -2.797 2.772 0.598; H -3.268 1.506 1.364; O -0.048 1.682 -3.549; H -0.758 2.316 -3.261; H 0.489 2.152 -4.205; O -1.899 3.396 -2.553; H -1.992 4.210 -3.071; H -2.822 3.025 -2.467; O -0.957 3.806 -0.028; H -1.322 3.713 -0.948; H -1.293 4.643 0.326; O 1.776 3.535 -0.461; H 2.250 3.557 0.385; H 0.856 3.815 -0.249; O -2.544 0.527 2.744; H -1.813 1.127 2.969; H -2.982 0.308 3.581; O -2.921 -1.285 -2.443; H -2.212 -1.287 -3.124; H -3.720 -0.886 -2.860; O -2.079 -2.915 -0.444; H -2.440 -3.807 -0.334; H -2.593 -2.474 -1.161; O -5.088 0.064 -3.484; H -5.970 -0.271 -3.258; H -5.098 0.162 -4.450"}], "run_times": ["a search by a learned potential (OrbMol-v2, with a cheap continuum), with single points by B3LYP-D4 in C-PCM water in PySCF, 6 runs (3 to 24 atoms): 18 to 602 s each on 8 vCPUs (AMD EPYC, Intel Xeon).", "relaxation of the likeliest forms by B3LYP-D4 in C-PCM water, in PySCF, 2 runs (19 atoms): 747 to 863 s each on 8 vCPUs (AMD EPYC).", "a search by a learned potential (OrbMol-v2, with a cheap continuum), with single points and forces by B3LYP-D4 in C-PCM water in PySCF, 3 runs (19 to 24 atoms): 160 to 945 s each on 8 vCPUs (AMD EPYC, Intel Xeon).", "relaxation of the likeliest forms by B3LYP-D4 in C-PCM water, in PySCF, 2 runs (3 to 8 atoms): 17 to 45 s each on 4 vCPUs (AMD EPYC).", "vibrations by B3LYP-D4 in C-PCM water, in PySCF, 3 runs (3 to 8 atoms): 5 to 70 s each on 4 vCPUs (AMD EPYC).", "def2-TZVPD single points in PySCF, in four functionals in SMD water, and in ωB97M-V also in C-PCM and a vacuum, 14 runs (3 to 24 atoms): 11 to 1,250 s each on 4 vCPUs (AMD EPYC, Intel Xeon).", "vibrations by B3LYP-D4 in C-PCM water, in PySCF, 2 runs (19 to 24 atoms): 388 to 960 s each on 16 vCPUs (AMD EPYC, Intel Xeon).", "a search of outer waters by a learned potential (OrbMol-v2, with a cheap continuum), 10 runs (44 to 60 atoms): 517 to 1,204 s each on 32 vCPUs (AMD EPYC, Intel Xeon).", "relaxation with outer waters by B3LYP-D4 in C-PCM water, in PySCF, 9 runs (44 to 55 atoms): 475 to 1,447 s each on 16 vCPUs (AMD EPYC, Intel Xeon).", "vibrations with outer waters by B3LYP-D4 in C-PCM water, in PySCF, 16 runs (44 to 60 atoms): 1,477 to 2,441 s each on 32 vCPUs (AMD EPYC, Intel Xeon).", "def2-TZVPD single points in PySCF, in three functionals in SMD water, 9 runs (44 to 55 atoms): 438 to 2,246 s each on 16 vCPUs (AMD EPYC, Intel Xeon).", "relaxation of the likeliest forms by B3LYP-D4 in C-PCM water, in PySCF, 3 runs (24 atoms): 1,621 to 2,043 s each on 16 vCPUs (AMD EPYC, Intel Xeon).", "relaxation with outer waters by B3LYP-D4 in C-PCM water, in PySCF (60 atoms): 1,266 s on 32 vCPUs (Intel Xeon).", "def2-TZVPD single points in PySCF, in three functionals in SMD water (60 atoms): 1,374 s on 32 vCPUs (Intel Xeon)."]}